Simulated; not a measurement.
{"series": "O between two crystals of Mo(001)", "what_changes": "its amount", "about": "These values are gathered from the members' own records, and the series may have further members that aren't given here. A pair of members is compared in the methods that have both. The methods disagree on it if two put it in opposite orders, each by more than any stated margin, and it's otherwise too close to tell if one is within that margin. Signs are counted likewise. A percentage is null where the mean size is within the margin. Agreement between methods doesn't show that they're right.", "quantities": [{"quantity": "the specific resistance at 300 K, in fΩ m²", "methods_and_checks": ["Landauer transmission at zero bias between perfect leads, by plane-wave DFT, with every method on one structure. The value is 1/G − (1/G₁ + 1/G₂)/2, where G₁ and G₂ are the ballistic conductances of the two leads alone. A join with foreign atoms is in the lowest form that was found with the conductors' faces free to rearrange, and not as a process would leave it. Leads of one conductor are aligned or twinned, so their clean join has no ordinary grain boundary and little or no resistance, whereas two conductors' has its own. Its values can differ twofold between nearly tied forms, or between repeats. This method missed its lab check. On sharp joins of 27 pairs of elemental metals, the main method differed from the resistances measured in cold, mostly sputtered multilayers by a factor of 1.8 on average, with 16 too high, and several off by over threefold. A magnet counted by a quarter of the sum of its two spins' resistances. Without the 4 pairs that mix most in those samples the mean factor was 1.6. Where two pairs' measurements differ by over 75%, it ordered them rightly 83% of the time. Through a layer of h-BN it was many orders of magnitude under the one measurement, whose transferred sheet may not have been in clean contact. We found no usable measurement for a conducting liner, a residue or a compound's join."], "members": [{"member": "about 3 O atoms per nm²", "note": "It has 3.4 per nm². From the bottom up, the repeat's layers of atoms around the O are 6 Mo / 6 Mo / 6 Mo + 1 O / 5 Mo / 6 Mo + 1 O / 6 Mo / 6 Mo, with 1.6, 1.7, 1.5, 1.5, 1.7 and 1.6 Å between their mean heights. The plane there that the fewest bonds between the leads' atoms cross has 86% as many as in the lower crystal, counting a bond as fading from 2.81 to 3.14 Å. Other forms, in r²SCAN: 0.357 (0.01 J/m² higher) and 0.301 (0.01 J/m² higher).", "r²SCAN": 0.346, "PBEsol": 0.327, "LAK": 0.377}, {"member": "about 7.5 O atoms per nm²", "note": "It has 6.7 per nm². From the bottom up, the repeat's layers of atoms around the O are 6 Mo / 6 Mo / 5 Mo + 2 O / 5 Mo + 2 O / 6 Mo / 6 Mo, with 1.6, 1.6, 1.6, 1.6 and 1.6 Å between their mean heights. The plane there that the fewest bonds between the leads' atoms cross has 78% as many as in the lower crystal, counting a bond as fading from 2.81 to 3.14 Å. Other forms, in r²SCAN: 0.78 (0.05 J/m² higher) and 0.953 (0.17 J/m² higher).", "r²SCAN": 0.505, "PBEsol": 0.483, "LAK": 0.53}, {"member": "about 15 O atoms per nm²", "note": "It has 15.1 per nm². From the bottom up, the repeat's layers of atoms around the O are 6 Mo / 6 Mo / 6 Mo + 2 O / 5 O + 4 Mo / 6 Mo + 2 O / 6 Mo / 6 Mo, with 1.6, 1.7, 1.9, 1.9, 1.7 and 1.6 Å between their mean heights. The plane there that the fewest bonds between the leads' atoms cross has 26% as many as in the lower crystal, counting a bond as fading from 2.81 to 3.14 Å. Other forms, in r²SCAN: 2.42 (0.03 J/m² higher) and 2.94 (0.04 J/m² higher).", "r²SCAN": 2.32, "PBEsol": 2.14, "LAK": 2.51}, {"member": "about 28 O atoms per nm²", "note": "It has 28.5 per nm². From the bottom up, the repeat's layers of atoms around the O are 6 Mo / 6 Mo / 6 Mo + 2 O / 6 O + 4 Mo / 6 O + 3 Mo / 6 Mo + 3 O / 6 Mo / 6 Mo, with 1.6, 1.7, 1.8, 2.1, 1.8, 1.8 and 1.6 Å between their mean heights. One plane there is crossed by no bond of under 3.14 Å between the leads' atoms. r²SCAN's resistance is with spin, and with moments of up to 0.8 μB at or near the join. Without spin the same structure has 8.92 fΩ m² (16% less). PBEsol kept moments too, so the value without spin needn't be the truer one. In LDA: some or all of the moments that the run started with faded. The largest moment between the leads is 0.8 μB in r²SCAN, 0.5 μB in PBEsol and 0.0 μB in LDA. Other forms, in r²SCAN: 13.3 (0.03 J/m² higher) and 12.2 (0.06 J/m² higher, and with no moments)."}, {"member": "about 45 O atoms per nm²", "note": "It has 45.3 per nm². From the bottom up, the repeat's layers of atoms around the O are 6 Mo / 6 Mo / 5 Mo + 4 O / 6 O + 2 Mo (over 0.6 Å) / 6 O + 5 Mo / 6 O + 2 Mo / 5 Mo + 4 O / 6 Mo + 1 O / 6 Mo / 6 Mo, with 1.5, 1.8, 1.9, 1.9, 1.9, 1.9, 1.8, 1.6 and 1.6 Å between their mean heights. One plane there is crossed by no bond of under 3.14 Å between the leads' atoms. r²SCAN's resistance is with spin, and with moments of up to 1.1 μB at or near the join. Without spin the same structure has 8.38 fΩ m² (41% less). PBEsol and LDA kept moments too, so the value without spin needn't be the truer one. In PBEsol and LDA: some or all of the moments that the run started with faded. The largest moment between the leads is 1.1 μB in r²SCAN, 0.6 μB in PBEsol and 0.4 μB in LDA. Other forms, in r²SCAN: 10.5 (0.06 J/m² higher).", "r²SCAN": 14.2, "PBEsol": 10.7, "LDA": 9.1}]}, {"quantity": "the least work of separation that was found, with the foreign atoms free to take either face, in J/m²", "methods_and_checks": ["Plane-wave DFT, at 0 K, with the other methods as single points. A join with foreign atoms is in the lowest form that was found with the conductors' faces free to rearrange, and not as a process would leave it. Leads of one conductor are aligned or twinned, so their clean join has no ordinary grain boundary and little or no resistance, whereas two conductors' has its own. Its values can differ twofold between nearly tied forms, or between repeats. The work of separation is the least that was found for a cut at the join, with the foreign atoms free to take any place on either face, so a fast crack may need more. The leads' atoms only relax after each such move, though that can rebuild a face. None comes from or goes to the bulk on parting, so the faces keep any vacancies of the join. Works of adhesion missed our lab check, on 12 similar pairs, nearly all with Cu. Clean cells at 0 K differed from the measurements, most of which were made hot, by 99% of their size on average (10 too high)."], "members": [{"member": "about 3 O atoms per nm²", "note": "It has 3.4 per nm². From the bottom up, the repeat's layers of atoms around the O are 6 Mo / 6 Mo / 6 Mo + 1 O / 5 Mo / 6 Mo + 1 O / 6 Mo / 6 Mo, with 1.6, 1.7, 1.5, 1.5, 1.7 and 1.6 Å between their mean heights. The plane there that the fewest bonds between the leads' atoms cross has 86% as many as in the lower crystal, counting a bond as fading from 2.81 to 3.14 Å.", "r²SCAN": 5.22, "PBEsol": 5.49, "RPBE": 4.39}, {"member": "about 7.5 O atoms per nm²", "note": "It has 6.7 per nm². From the bottom up, the repeat's layers of atoms around the O are 6 Mo / 6 Mo / 5 Mo + 2 O / 5 Mo + 2 O / 6 Mo / 6 Mo, with 1.6, 1.6, 1.6, 1.6 and 1.6 Å between their mean heights. The plane there that the fewest bonds between the leads' atoms cross has 78% as many as in the lower crystal, counting a bond as fading from 2.81 to 3.14 Å.", "r²SCAN": 4.02, "PBEsol": 4.32, "RPBE": 3.27}, {"member": "about 15 O atoms per nm²", "note": "It has 15.1 per nm². From the bottom up, the repeat's layers of atoms around the O are 6 Mo / 6 Mo / 6 Mo + 2 O / 5 O + 4 Mo / 6 Mo + 2 O / 6 Mo / 6 Mo, with 1.6, 1.7, 1.9, 1.9, 1.7 and 1.6 Å between their mean heights. The plane there that the fewest bonds between the leads' atoms cross has 26% as many as in the lower crystal, counting a bond as fading from 2.81 to 3.14 Å.", "r²SCAN": 2.54, "PBEsol": 2.64, "RPBE": 1.58}, {"member": "about 28 O atoms per nm²", "note": "It has 28.5 per nm². From the bottom up, the repeat's layers of atoms around the O are 6 Mo / 6 Mo / 6 Mo + 2 O / 6 O + 4 Mo / 6 O + 3 Mo / 6 Mo + 3 O / 6 Mo / 6 Mo, with 1.6, 1.7, 1.8, 2.1, 1.8, 1.8 and 1.6 Å between their mean heights. One plane there is crossed by no bond of under 3.14 Å between the leads' atoms."}, {"member": "about 45 O atoms per nm²", "note": "It has 45.3 per nm². From the bottom up, the repeat's layers of atoms around the O are 6 Mo / 6 Mo / 5 Mo + 4 O / 6 O + 2 Mo (over 0.6 Å) / 6 O + 5 Mo / 6 O + 2 Mo / 5 Mo + 4 O / 6 Mo + 1 O / 6 Mo / 6 Mo, with 1.5, 1.8, 1.9, 1.9, 1.9, 1.9, 1.8, 1.6 and 1.6 Å between their mean heights. One plane there is crossed by no bond of under 3.14 Å between the leads' atoms.", "r²SCAN": 1.62, "PBEsol": 1.51, "RPBE": 0.78}]}]}